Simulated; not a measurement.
{"step": "HCHO* → CH2* + O*", "face": "NiSi(010)", "about": "Part of a network of reactions for the thermal atomic layer deposition of NiSi on itself. The slab was cut from the crystal at rev-vdW-DF2's lattice (a = 5.156, b = 3.364, c = 5.600 Å), and is 6.7 Å thick, with its lowest 40% of atoms held and Ni and Si outermost. In rev-vdW-DF2 its surface energy is 16% above that of the lowest face that was tried, (111), at chemical potentials midway between those of the film's equilibria with its two neighbouring solids. In rev-vdW-DF2's tests of this slab with Cl, CO and an adatom, a finer k-mesh than the energies' moved an energy of adsorption by up to 0.01 eV (0.9%), a wider cell (where the site was the same) by 0.05 eV (3.9%), and more held layers by 0.03 eV (2.3%), where the percentages are of those energies' mean size. Large adsorbates in the wide cell also shift the top atoms sideways, by up to 0.5 Å, which those tests don't cover. ", "method": "Plane-wave PAW DFT in our DFT code. rev-vdW-DF2 made the structures and vibrations, from starts that learned potentials proposed, and r²SCAN+rVV10, optB88-vdW and RPBE are single points on those structures. optB88-vdW is close kin to rev-vdW-DF2, so their agreement shows little, and RPBE has no dispersion, so it binds large fragments too weakly. A star marks what is adsorbed. Each fragment is alone in its cell on a clean face, where a film that grows is crowded and rough. Energies are electronic, with no zero-point energy unless they say so. The slab is Ni40Si40, with its lowest 32 atoms held, in a cell of 1.16 nm² by 22.5 Å, with a dipole correction. Its k-mesh is 2×2 shifted for structures and 3×3 shifted for energies, which are extrapolated from a Gaussian smearing of 0.2 eV. Each energy had a search for lower electronic states. rev-vdW-DF2's also tested for a magnet, and the other methods have spin only where it found one. Wavenumbers are with the slab held still, so by the reduced mass the stretch of a bond to one of its atoms is too low, by up to about half where that atom is much the lighter. Reactants and products are each at their lowest found, and apart, from runs that aren't among those timed here. Free molecules and solids were relaxed in rev-vdW-DF2 too, in cells and meshes of their own, and each method has one cutoff for them and the slab. Atoms count as bonded within 1.22 times the sum of their covalent radii plus 0.1 Å, and hollows of different stacking aren't told apart.", "search": "The learned potential PET-MAD began 18 scans and 40 guesses with the bonds half made, and refined the lowest, which it also tried at 24 other places. Another learned potential climbed from 32 copies of the lowest tops. DFT tried 4 of the lowest paths, and a lower one may exist. Moves between sites and conformers are taken to be faster than the step. One calculator jumped between all these structures, which is the likely cause of any warning on its trajectory's energy.", "known_errors": ["Against 15 barriers of small molecules on Ru, Rh, Ir and NiAl, derived from measurements (three are those of functionals that match molecular beams, one of them RPBE), the mean absolute error was 0.41 eV (46% of the mean size) in rev-vdW-DF2, 0.50 (55%) in r²SCAN+rVV10, 0.35 (39%) in optB88-vdW and 0.16 (18%) in RPBE. On average rev-vdW-DF2 put the 7 from the gas 0.56 eV (77%) too low, the 5 splittings on the surface 0.29 eV (31%) too low and the 3 recombinations 0.28 eV (22%) too high. In rev-vdW-DF2, 29 differences between them of over 0.2 eV (0.87 on average) were 58% off, and 86% had the right sign. So rev-vdW-DF2 missed our pass mark (0.2 eV and 25%, with differences under 50% off and 85% right in sign). RPBE met it. Trends between faces are barely tested. No measured case had a halogen, a precursor or a large ligand, or was on Mo or a silicide.", "A random 162 steps were searched again on PET-MAD alone, about three times as hard and from another seed. In rev-vdW-DF2 its top was over 0.1 eV lower (about 14% of a typical barrier) in 24, and that much higher in 11. Only 10 of the lower ones were converged saddles that lead to the products, and those were at most 0.5 eV lower.", "As a test of the program alone, VASP made r²SCAN+rVV10 single points on the same structures for 1099 steps of smaller fragments without spin. Its barriers differed from our DFT code's by a mean 0.004 eV (0.6% of their mean size), and by at most 0.03."], "outcome": "The top is a saddle that was converged on DFT's forces, with a negative curvature along its mode. DFT relaxations from its two sides gave the structures before and after it. Those could stop at 0.05 eV/Å, so either may be a shelf and no true minimum.", "top_above_the_reactants_eV": {"rev-vdW-DF2": 1.33, "r²SCAN+rVV10": 1.46, "optB88-vdW": 1.3, "RPBE": 1.43, "range": "0.16 eV, 12% of their mean size (0.16 eV without RPBE)"}, "top_above_the_free_molecule_eV": {"rev-vdW-DF2": -1.04, "r²SCAN+rVV10": -1.31, "optB88-vdW": -1.07, "RPBE": -0.27, "range": "1.04 eV, 113% of their mean size (0.27 eV without RPBE)", "signs": "agree"}, "reaction_energy_eV": {"rev-vdW-DF2": -0.98, "r²SCAN+rVV10": -1.06, "optB88-vdW": -1.05, "RPBE": -0.96, "range": "0.10 eV, 10% of their mean size (0.08 eV without RPBE)", "signs": "agree"}, "rates": {"about": "By transition-state theory, at kT/h over the highest in free energy of the top and the two sides, with no tunnelling, diffusion or count of equivalent paths. Where two fragments meet, a constant is per site, and is to be multiplied by both coverages. The adsorbate's atoms vibrate harmonically on a rigid slab, with imaginary modes and those under 50 cm⁻¹ raised to that, which understates the entropy of what is loosely bound.", "°C": [200, 300, 400], "forward": {"rev-vdW-DF2_zero_point_change_to_the_top_eV": -0.09, "rev-vdW-DF2_prefactor_over_the_top_at_300_°C_per_s": "5.7e+12", "log10_rate_constant_per_s": {"rev-vdW-DF2": [-0.5, 1.9, 3.5], "r²SCAN+rVV10": [-1.8, 0.8, 2.6], "optB88-vdW": [-0.2, 2.1, 3.7], "RPBE": [-1.6, 1.0, 2.8], "range": [1.6, 1.3, 1.1], "range_without_RPBE": [1.6, 1.3, 1.1]}}, "backward": {"rev-vdW-DF2_zero_point_change_to_the_top_eV": -0.03, "rev-vdW-DF2_prefactor_over_the_top_at_300_°C_per_s": "8.9e+12", "log10_rate_constant_per_s": {"rev-vdW-DF2": [-11.4, -7.1, -4.1], "r²SCAN+rVV10": [-13.6, -8.9, -5.6], "optB88-vdW": [-11.8, -7.4, -4.4], "RPBE": [-12.2, -7.7, -4.6], "range": [2.2, 1.8, 1.5], "range_without_RPBE": [2.2, 1.8, 1.5]}}, "from_the_gas": {"about": "Of an ideal gas that is trapped at every collision, and then either leaves or takes this step, on 15 sites a nm².", "collisions_per_site_and_s_at_10_Pa": [15000.0, 13000.0, 12000.0], "log10_chance_per_collision": {"rev-vdW-DF2": [0.0, 0.0, 0.0], "r²SCAN+rVV10": [0.0, 0.0, 0.0], "optB88-vdW": [0.0, 0.0, 0.0], "RPBE": [-1.7, -2.1, -2.3], "range": [1.7, 2.1, 2.3], "range_without_RPBE": [0.0, 0.0, 0.0]}}}, "in_rev-vdW-DF2": {"apart": {"HCHO*": "C to 1 Si; O to 1 Si", "CH2*": "C to 2 Si", "O*": "O to 2 Si"}, "along_the_path": {"before": {"eV_against_the_top_on_the_structures_mesh": -0.41, "parting_C1–O4_Å": 1.53, "bonded": "C to 1 Ni; O to 2 Si"}, "top": {"eV_against_the_top_on_the_structures_mesh": 0.0, "parting_C1–O4_Å": 2.15, "bonded": "C to 1 Ni; O to 2 Si"}, "after": {"eV_against_the_top_on_the_structures_mesh": -1.71, "parting_C1–O4_Å": 3.36, "bonded": "C to 1 Ni and 1 Si; O to 2 Si"}}, "at_the_top": {"bonds_to_the_slab_Å": {"C1–Ni(s)": [1.83], "O4–Si(s)": [1.75, 1.77]}, "own_bonds_Å": {"C1–H2": 1.1, "C1–H3": 1.1}, "bader_charge_e": -1.57, "bader_charges_e": {"C1": -0.18, "H2": 0.03, "H3": 0.06, "O4": -1.48}, "work_function_eV": {"clean": 5.01, "with_it": 4.8}, "d_band_centre_of_the_bonded_atoms_when_clean_eV": -1.77, "largest_move_of_a_slab_atom_Å": 0.42, "wavenumbers_cm-1": "248i 159 213 459 475 551 620 685 966 1340 2939 3023", "structure_Å": "C1 0.00 0.00 1.60; H2 0.63 0.90 1.66; H3 -0.14 -0.44 2.60; O4 1.84 -1.00 1.12; Ni(s) -1.02 -0.52 0.17; Si(s) 2.75 0.04 0.04; Si(s) 0.76 -1.95 0.08"}}, "notes": ["No barrier was sought between the gas and its adsorbed state."], "run_times": ["a search for a fragment's poses with the learned potential PET-MAD (84 atoms): 226 s on 16 vCPUs (Intel Xeon).", "a search for a step's saddles with the learned potential PET-MAD (84 atoms): 1,289 s on 16 vCPUs (Intel Xeon).", "rev-vdW-DF2 search for a saddle and its ends in our DFT code, with the learned potential PET-MAD choosing the steps, 2 runs (84 atoms): 902 to 1,143 s each on 16 vCPUs (AMD EPYC, Intel Xeon).", "rev-vdW-DF2 relaxation of a slab in our DFT code (80 atoms): 40 s on 16 vCPUs (Intel Xeon).", "rev-vdW-DF2 single point on a slab in our DFT code, with a search for lower electronic states, 3 runs (80 to 84 atoms): 25 to 288 s each on 16 vCPUs (AMD EPYC, Intel Xeon).", "r²SCAN+rVV10 single point on a slab in our DFT code, with a search for lower electronic states, 2 runs (80 to 84 atoms): 223 to 243 s each on 16 vCPUs (AMD EPYC, Intel Xeon).", "optB88-vdW single point on a slab in our DFT code, with a search for lower electronic states, 2 runs (80 to 84 atoms): 48 to 64 s each on 16 vCPUs (AMD EPYC, Intel Xeon).", "RPBE single point on a slab in our DFT code, with a search for lower electronic states, 2 runs (80 to 84 atoms): 28 to 38 s each on 16 vCPUs (AMD EPYC).", "searches for saddles and their ends with a learned potential, and not DFT (84 atoms): 29 s on one shared H100.", "rev-vdW-DF2 force constants of an adsorbate by finite differences in our DFT code (84 atoms): 694 s on 16 vCPUs (AMD EPYC)."]}